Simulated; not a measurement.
{"formula": "HfGeO4", "space_group": "I4_1/a", "property": "the elastic constants, and the bulk, shear and Young's moduli, in HSE06+D3", "method": {"name": "small strains in HSE06, starting from the crystal as relaxed in HSE06+D3", "program": "dft", "run_in": "HSE06+D3", "as_run": ["The DFT code strained the relaxed crystal in HSE06+D3. Its stresses are corrected for a coarse k-mesh by runs of r²SCAN+rVV10."], "in_general": "The crystal is relaxed in HSE06, with D3 dispersion if its ground state is in HSE06+D3 or has layers, chains or molecules, and strained slightly along each independent direction, in its magnetic order. Each cell's atoms are relaxed on a coarse k-mesh, and r²SCAN's change of stress on a fine one corrects for that, except in magnetic, correlated or nearly gapless insulators. The moduli are Hill's means at 0 K. The DFT code relaxes the crystal and each strained cell's atoms, and gives the stresses. Our own scripts combine them and fit the constants."}, "notes": ["The DFT code strained the relaxed crystal in HSE06+D3. Its stresses are corrected for a coarse k-mesh by runs of r²SCAN+rVV10."], "values": {"bulk_modulus_in_HSE06+D3_in_GPa": 249, "shear_modulus_in_HSE06+D3_in_GPa": 110, "Young's_modulus_in_HSE06+D3_in_GPa": 287}, "structure": {"origin_choice": 2, "cell": {"a": 4.829, "c": 10.421}, "sites": [["Hf", "4a", 0, 0.25, 0.125], ["Ge", "4b", 0, 0.25, 0.625], ["O", "16f", 0.1721, 0.0174, 0.2922]], "relaxed_in": "HSE06+D3", "starting_structure": "a measured one from the Crystallography Open Database"}, "notes_on_the_results": {"notes": ["Elastic constants in GPa (atoms relaxed under strains of about 1%, x along a and y in the plane of a and b): C₁₁ = 460, C₁₂ = 188, C₁₃ = 149, C₃₃ = 368, C₄₄ = 90.4, C₆₆ = 115, C₁₆ = 27.7.", "A polycrystal, by Hill's mean: bulk modulus 249 GPa, shear modulus 110 GPa, Young's modulus 287 GPa, Poisson's ratio 0.31.", "Held at the hybrid's lattice and not its own, and with its atoms relaxed, r²SCAN+rVV10 gives a bulk modulus of 258 GPa and a shear modulus of 109 GPa."]}, "run_times": {"this_calculation": ["r²SCAN+rVV10 relaxation in a fixed cell for the elastic constants, 5 runs (12 atoms, 144 k-points): from 5 s (3 steps) to 33 s (5 steps) on 16 vCPUs, summing to 71 s.", "HSE06+D3 relaxation in a fixed cell for the elastic constants, 4 runs (12 atoms, 32 k-points): from 13 s (4 steps) to 21 s (3 steps) on 16 vCPUs, summing to 65 s.", "r²SCAN+rVV10 single point for the elastic constants, 7 runs (12 atoms): from 7 s (32 k-points) to 12 s (144 k-points) on 4 vCPUs (AMD EPYC), summing to 62 s.", "r²SCAN+rVV10 single point for the elastic constants (12 atoms, 144 k-points): 13 s on 16 vCPUs (Intel Xeon).", "Together these used 44 vCPU-minutes."]}}